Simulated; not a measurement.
{"step": "AlH(CH3)2* → Al(CH3)2* + H*", "covered_by": "acac*, 4 in the cell, or 2.4 a nm²", "abbreviations": {"acac": "acetylacetonate, C5H7O2"}, "face": "NiAl(110)", "about": "Part of a network of reactions for the thermal atomic layer deposition of NiAl on itself. The slab was cut from the crystal at rev-vdW-DF2's lattice (a = 2.881 Å), and is 6.2 Å thick, with its lowest 50% of atoms held and Al and Ni outermost. In rev-vdW-DF2 it had the lowest surface energy of 8 endings of 5 low-index faces that aren't polar, each in its smallest cell, at chemical potentials midway between those of the film's equilibria with its two neighbouring solids. In rev-vdW-DF2's tests of this slab with Cl, CO and an adatom, a finer k-mesh than the energies' moved an energy of adsorption by up to 0.02 eV (1.2%), a wider cell (where the site was the same) by 0.01 eV (1.1%), and more held layers by 0.04 eV (2.9%), where the percentages are of those energies' mean size.", "method": "Plane-wave PAW DFT in our DFT code. rev-vdW-DF2 made the structures and vibrations, from starts that learned potentials proposed, and r²SCAN+rVV10, optB88-vdW and RPBE are single points on those structures. optB88-vdW is close kin to rev-vdW-DF2, so their agreement shows little. RPBE has no dispersion, so it binds large fragments too weakly, to the slab and to each other. A star marks what is adsorbed. Energies are electronic, with no zero-point energy unless they say so. PET-MAD ran with D3 dispersion. The slab is Al56Ni56, with its lowest 56 atoms held, in a cell of 1.64 nm² by 25 Å, with a dipole correction. Its k-mesh is 2×2 shifted for structures and 3×3 for energies, which are extrapolated from a Gaussian smearing of 0.2 eV. Each energy had a search for lower electronic states. rev-vdW-DF2's also tested for a magnet, and the other methods have spin only where it found one. In a bond or a structure the slab's atoms are marked (s) and the layer's (l), and z is from the slab's highest atom under the layer alone. Atoms count as bonded within 1.22 times the sum of their covalent radii plus 0.1 Å, and hollows of different stacking aren't told apart. Wavenumbers are with the slab held still, so by the reduced mass the stretch of a bond to one of its atoms is too low, by up to about half where that atom is much the lighter. The layer is held still too, so the stretch of a heavy atom's bond to one of its light atoms can be several times too low. The layer's copies are spectators, and whatever the equation names is added to them. Every structure has that same count, which stay whole on the slab but are arranged anew, and its energy is taken against the layer alone, as its own search arranged it, which needn't be the lowest way. What is added can squeeze the spectators into the rest of a small cell, which can cost more than on a wide face at this coverage. Only a metal atom that is added, bare or in a complex, may bond to spectators, and not if one of its ligands is their like. Any other bond to one counts as another species, and so as another step. Whether such a layer would form, or last at a process's temperature, isn't tested here. Each reactant and product is at its lowest found, in a cell of its own with the whole layer. But AlH(CH3)2* was sought by landing the free molecule, so a lower form may lie behind a barrier. A path may pass through such a form, and the values still count from the given one.", "the_layer_alone_in_rev-vdW-DF2": {"copies_by_their_bonds": {"O to 1 Al (×2)": 4}}, "search": "The learned potential PET-MAD began 18 scans and 40 guesses with the bonds half made, tried tops in 64 further arrangements of the spectators, and refined the lowest. DFT tried 3 of its lowest paths, and a lower one may exist. Moves between sites, of the spectators too, are taken to be faster than the step.", "known_errors": ["Against 15 barriers of small molecules on Ru, Rh, Ir and NiAl, derived from measurements (three are those of functionals that match molecular beams, one of them RPBE), the mean absolute error was 0.41 eV (46% of the mean size) in rev-vdW-DF2, 0.50 (55%) in r²SCAN+rVV10, 0.35 (39%) in optB88-vdW and 0.16 (18%) in RPBE. On average rev-vdW-DF2 put the 7 from the gas 0.56 eV (77%) too low, the 5 splittings on the surface 0.29 eV (31%) too low and the 3 recombinations 0.28 eV (22%) too high. In rev-vdW-DF2, 29 differences between them of over 0.2 eV (0.87 on average) were 58% off, and 86% had the right sign. So rev-vdW-DF2 missed our pass mark (0.2 eV and 25%, with differences under 50% off and 85% right in sign). RPBE met it. Trends between faces are barely tested. No measured case had a halogen, a precursor or a large ligand, or was on Mo or a silicide.", "In all 26 whole reactions that were checked against tabulated enthalpies (of metal halides, carbonyls and RuO₄), all four methods put the way from the gaseous precursor to the film too far uphill, by a mean 1.6 to 1.9 eV a molecule (47% to 57% of the mean size). Their spread doesn't show this error, and how it's shared among the steps is unknown.", "That check is of clean faces. Among spectators only two values were checked, water's binding among O on Ru and CO's barrier to burning among O on Rh (with 0.44 of a layer, against the measured 0.5), and the mean absolute error was 0.18 eV (20% of the mean size) in rev-vdW-DF2, 0.33 (37%) in r²SCAN+rVV10, 0.18 (21%) in optB88-vdW and 0.27 (30%) in RPBE. These are too few for a pass.", "A lower arrangement may exist. A fragment that is no step's reactant has seldom had such a start.", "Of 161 random states and tops on covered faces, a search twice as long from another seed found one lower by over 0.1 eV for 29 (18%), by 1.12 eV at most, and only a higher one for 25. It found one for 1 of the 2 that had none.", "In 14 random cases with no spin in the narrower cells, VASP's r²SCAN+rVV10 gave the saddles' heights over their two ends within 0.008 eV of this program's on average (1.0% of their mean size), and 0.04 eV at worst."], "outcome": "The top is a saddle that was converged on DFT's forces, with a negative curvature along its mode. DFT relaxations from its two sides gave the structures before and after it. Those could stop at 0.05 eV/Å, so either may be a shelf and no true minimum.", "top_above_the_reactants_eV": {"covered": {"rev-vdW-DF2": 0.02, "r²SCAN+rVV10": 0.02, "optB88-vdW": 0.04, "RPBE": 0.0, "range": "0.04 eV, of values near zero (0.02 eV without RPBE)"}, "clean": {"rev-vdW-DF2": 0.06, "r²SCAN+rVV10": 0.05, "optB88-vdW": 0.08, "RPBE": 0.06}}, "top_above_the_free_molecule_eV": {"covered": {"rev-vdW-DF2": -1.58, "r²SCAN+rVV10": -1.87, "optB88-vdW": -1.6, "RPBE": -0.34, "range": "1.53 eV, 114% of their mean size (0.29 eV without RPBE)", "signs": "agree"}, "clean": {"rev-vdW-DF2": -1.72, "r²SCAN+rVV10": -2.04, "optB88-vdW": -1.64, "RPBE": -1.01}}, "top_above_the_products_eV": {"covered": {"rev-vdW-DF2": 0.57, "r²SCAN+rVV10": 0.63, "optB88-vdW": 0.56, "RPBE": 0.48, "range": "0.15 eV, 27% of their mean size (0.07 eV without RPBE)"}, "clean": {"rev-vdW-DF2": 0.17, "r²SCAN+rVV10": 0.19, "optB88-vdW": 0.15, "RPBE": 0.17}}, "reaction_energy_eV": {"covered": {"rev-vdW-DF2": -0.54, "r²SCAN+rVV10": -0.61, "optB88-vdW": -0.52, "RPBE": -0.48, "range": "0.13 eV, 24% of their mean size (0.09 eV without RPBE)", "signs": "agree"}, "clean": {"rev-vdW-DF2": -0.1, "r²SCAN+rVV10": -0.14, "optB88-vdW": -0.07, "RPBE": -0.11}}, "rise_of_the_top_from_the_clean_face_eV": {"rev-vdW-DF2": 0.14, "r²SCAN+rVV10": 0.17, "optB88-vdW": 0.04, "RPBE": 0.67, "range": "0.63 eV, 247% of their mean size (0.13 eV without RPBE)", "signs": "agree"}, "entrance": "PET-MAD pressed the molecule through the layer onto the slab and lifted it off in several ways, and DFT relaxed only the highest point of the lowest one or two, with the height of its centre held and springs that keep its bonds from stretching far, which can raise it. A point whose layer then moved by over 0.8 Å is passed over, so the easiest way in may be lower. It lay 5.8 Å from the slab, and at -0.14 eV against the free molecule in rev-vdW-DF2. So no clear barrier over the gas was seen, but the potential may hide one further in. The layer moved by up to 0.3 Å in that relaxation, so a point further in may lie higher.", "rates": {"about": "By transition-state theory, at kT/h over the highest in free energy of the top and the two sides, with no tunnelling, diffusion or count of equivalent paths. Where two fragments meet, a constant is per site, and is to be multiplied by both coverages. The adsorbate's atoms vibrate harmonically on a rigid slab, with imaginary modes and those under 50 cm⁻¹ raised to that, which understates the entropy of what is loosely bound. They leave out the layer's own vibrations and the entropy of its arrangements.", "°C": [200, 300, 400], "forward": {"rev-vdW-DF2_zero_point_change_to_the_top_eV": -0.04, "rev-vdW-DF2_prefactor_over_the_top_at_300_°C_per_s": "8.7e+12", "log10_rate_constant_per_s": {"rev-vdW-DF2": [13.0, 13.1, 13.1], "r²SCAN+rVV10": [13.0, 13.1, 13.1], "optB88-vdW": [12.9, 13.0, 13.0], "RPBE": [13.0, 13.1, 13.1], "range": [0.1, 0.1, 0.1], "range_without_RPBE": [0.1, 0.1, 0.1]}}, "backward": {"rev-vdW-DF2_zero_point_change_to_the_top_eV": -0.02, "rev-vdW-DF2_prefactor_over_the_top_at_300_°C_per_s": "6.6e+12", "log10_rate_constant_per_s": {"rev-vdW-DF2": [6.9, 8.0, 8.8], "r²SCAN+rVV10": [6.1, 7.4, 8.3], "optB88-vdW": [7.0, 8.1, 8.8], "RPBE": [7.5, 8.6, 9.3], "range": [1.4, 1.2, 1.0], "range_without_RPBE": [0.9, 0.7, 0.5]}}, "from_the_gas": {"about": "Of an ideal gas that is trapped at every collision, and then either leaves or takes this step, on 15 sites a nm². It assumes a free way to where the path begins, which may be a ready hole in the layer, so the real chance may be orders of magnitude lower.", "collisions_per_site_and_s_at_10_Pa": [11000.0, 9600.0, 8900.0], "log10_chance_per_collision_if_the_way_in_is_free": {"rev-vdW-DF2": [0.0, 0.0, 0.0], "r²SCAN+rVV10": [0.0, 0.0, 0.0], "optB88-vdW": [0.0, 0.0, 0.0], "RPBE": [-2.5, -2.9, -3.1], "range": [2.5, 2.9, 3.1], "range_without_RPBE": [0.0, 0.0, 0.0]}}}, "in_rev-vdW-DF2": {"apart": {"AlH(CH3)2*": "Al to 2 Al and 2 Ni; H to 1 Ni", "Al(CH3)2*": "Al to 2 Al and 2 Ni; Al to a spectator's O", "H*": "H to 1 Al and 2 Ni"}, "along_the_path": {"before": {"eV_against_the_top_on_the_structures_mesh": -0.02, "parting_Al1–H10_Å": 1.94, "bonded": "Al to 2 Al and 2 Ni; H to 1 Ni"}, "top": {"eV_against_the_top_on_the_structures_mesh": 0.0, "parting_Al1–H10_Å": 2.17, "bonded": "Al to 2 Al and 2 Ni; H to 1 Ni"}, "after": {"eV_against_the_top_on_the_structures_mesh": -0.31, "parting_Al1–H10_Å": 3.39, "bonded": "Al to 2 Al and 2 Ni; H to 1 Al and 2 Ni"}}, "at_the_top": {"bonds_to_the_slab_Å": {"Al1–Ni(s)": [2.53, 2.56], "Al1–Al(s)": [2.88, 3.02], "H10–Ni(s)": [1.52]}, "own_bonds_Å": {"Al1–C2": 2.01, "Al1–C6": 2.01}, "bader_charge_e": 0.17, "bader_charges_e": {"Al1": 1.98, "C2": -0.68, "C6": -0.67}, "work_function_eV": {"the_layer_alone": 3.18, "with_it": 3.23}, "wavenumbers_cm-1": "300i 73 103 133 152 156 173 211 217 257 411 534 577 583 622 640 704 1141 1148 1393 1394 1397 1405 1785 2903 2907 2968 2984 2994 2997", "to_the_nearest_spectators_Å": ["H7–H(l) 2.07", "H9–H(l) 2.48", "H3–C(l) 2.92"], "structure_Å": "Al1 0.00 0.00 1.75; C2 0.17 -1.66 2.87; H3 1.02 -2.31 2.63; H4 0.20 -1.41 3.95; H5 -0.74 -2.26 2.69; C6 -0.30 1.55 2.99; H7 -0.82 1.20 3.91; H8 -0.85 2.42 2.59; H9 0.69 1.93 3.30; H10 1.60 1.29 1.07; Al(s) -1.12 1.64 -0.33; Al(s) 1.32 -1.79 -0.29; Ni(s) 1.34 0.72 -0.31; Ni(s) -1.02 -0.84 -0.40; H(l) -2.79 1.83 3.80; H(l) 2.20 3.86 3.67; C(l) 1.91 -4.98 3.42"}}, "notes": ["Some of the clean face's values are from a cell of another width."], "doubts": ["Some of these results are doubtful; see the notes after them."], "notes_on_the_results": {"doubts": ["In rev-vdW-DF2 2 of 5 starts of AlH(CH3)2* didn't stay as they were. The lowest of those became AlH(CH3)* + CH3*, 0.17 eV below the given state, which may be short-lived."]}, "run_times": ["a search for a fragment's layers with the learned potential PET-MAD (224 atoms): 5,037 s on 16 vCPUs (AMD EPYC).", "anneals by molecular dynamics, and relaxations with a learned potential, and not DFT (168 atoms): 86 s on one shared H100.", "relaxations with a learned potential, and not DFT (168 atoms): 3 s on one shared H100.", "rev-vdW-DF2 relaxation of a slab in our DFT code, 4 runs (168 atoms): 335 to 505 s each on 16 vCPUs (AMD EPYC).", "rev-vdW-DF2 single point on a slab in our DFT code, with a search for lower electronic states, 4 runs (168 to 178 atoms): 97 to 1,353 s each on 16 vCPUs (AMD EPYC, Intel Xeon).", "a search for a fragment's poses with the learned potential PET-MAD (122 atoms): 1,419 s on 16 vCPUs (AMD EPYC).", "a search for a step's saddles with the learned potential PET-MAD, 2 runs (122 to 178 atoms): 492 to 2,423 s each on 16 vCPUs (Intel Xeon).", "a search for a fragment's poses among spectators with the learned potential PET-MAD (178 atoms): 3,617 s on 16 vCPUs (Intel Xeon).", "rev-vdW-DF2 search for a saddle and its ends in our DFT code, with the learned potential PET-MAD choosing the steps (178 atoms): 1,410 s on 16 vCPUs (AMD EPYC).", "r²SCAN+rVV10 single point on a slab in our DFT code, with a search for lower electronic states, 2 runs (168 to 178 atoms): 484 to 594 s each on 16 vCPUs (Intel Xeon).", "optB88-vdW single point on a slab in our DFT code, with a search for lower electronic states, 2 runs (168 to 178 atoms): 80 to 328 s each on 16 vCPUs (AMD EPYC, Intel Xeon).", "RPBE single point on a slab in our DFT code, with a search for lower electronic states, 2 runs (168 to 178 atoms): 62 to 102 s each on 16 vCPUs (AMD EPYC).", "rev-vdW-DF2 force constants of an adsorbate by finite differences in our DFT code, 2 runs (178 atoms): 1,279 to 1,691 s each on 16 vCPUs (Intel Xeon)."]}